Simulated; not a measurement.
{"formula": "LaZr2F11", "space_group": "Ibam", "property": "dielectric response", "method": {"name": "r²SCAN perturbation theory, at 0 K", "program": "dft", "known_error": "In our tests against measurements, in r²SCAN, electronic permittivities under 5, in transition metals' compounds, were typically 10% off (4 crystals), and static ones under 20 were 4% off (85, mostly measured at room temperature)."}, "notes": ["The indices and the reflectance, at normal incidence, hold well below the gap and above the vibrations, and the polarisability is by Clausius and Mossotti's relation. A single permittivity is a mean over directions, and the single index and the reflectance follow from the mean electronic permittivity. The principal indices are listed lowest first, and the birefringence is their spread.", "Tensors have x along a and y in the plane of a and b, and a Born tensor is that of the atom at its site's listed position, with a row for each direction of the field. An element's sites are numbered in the structure's order.", "The listed frequencies are harmonic, at Γ and transverse, with each degenerate set given once. Stability away from Γ wasn't calculated.", "The remaining notes are on the crystal's structure and ground state.", "The gap of a halide in r²SCAN is typically 25 to 35% too narrow, by our tests."], "values": {"static_permittivity": 8.52, "electronic_permittivity": 2.33, "ionic_permittivity": 6.19, "refractive_index": 1.53, "principal_refractive_indices": [1.508, 1.535, 1.54], "birefringence": 0.032, "reflectance_below_the_gap": 0.044, "electronic_polarisability_Å3_per_formula_unit": 16.2, "static_permittivity_tensor": [[8.95, 0, 0], [0, 8.69, 0], [0, 0, 7.92]], "electronic_permittivity_tensor": [[2.36, 0, 0], [0, 2.37, 0], [0, 0, 2.27]], "born_charges_e": [{"site": "La", "mean": 4.36, "tensor": [[4.12, 0, 0], [0, 4.54, 0], [0, 0, 4.44]]}, {"site": "Zr", "mean": 4.99, "tensor": [[5.33, 0.24, 0], [0.21, 5.16, 0], [0, 0, 4.48]]}, {"site": "F1", "mean": -1.34, "tensor": [[-1.22, -0.99, 0], [-0.93, -2.31, 0], [0, 0, -0.5]]}, {"site": "F2", "mean": -1.29, "tensor": [[-2.45, -0.64, 0], [-0.58, -0.85, 0], [0, 0, -0.56]]}, {"site": "F3", "mean": -1.3, "tensor": [[-0.78, -0.39, 0.31], [-0.3, -1.62, 0.91], [0.24, 0.94, -1.5]]}, {"site": "F4", "mean": -1.31, "tensor": [[-1.38, -0.48, -0.75], [-0.54, -1.09, -0.59], [-0.8, -0.55, -1.45]]}], "infrared_active_frequencies_cm-1": [46, 72, 88, 97, 120, 139, 153, 158, 178, 191, 194, 209, 210, 219, 222, 232, 256, 257, 280, 290, 306, 347, 352, 396, 409, 421, 451, 454, 460, 464, 480, 595, 640], "permittivity_that_each_adds": [0.0, 0.06, 0.03, 0.01, 0.05, 1.18, 0.24, 1.06, 0.0, 0.0, 0.64, 0.1, 0.2, 0.22, 0.57, 0.0, 0.04, 0.09, 0.03, 0.02, 0.0, 0.0, 0.05, 0.0, 0.03, 0.06, 0.52, 0.01, 0.08, 0.53, 0.33, 0.0, 0.0], "other_optical_frequencies_cm-1": [32, 50, 82, 91, 94, 97, 99, 103, 106, 113, 113, 125, 132, 136, 141, 166, 174, 183, 185, 201, 205, 210, 214, 222, 247, 249, 258, 266, 270, 273, 308, 312, 318, 321, 323, 354, 422, 423, 425, 429, 441, 447, 461, 462, 465, 554, 602, 623], "highest_polar_longitudinal_frequency_cm-1": 643}, "structure": {"cell": {"a": 7.811, "b": 10.144, "c": 11.139}, "sites": [["La", "4a", 0, 0, 0.25], ["Zr", "8j", 0.1317, 0.3195, 0], ["F", "4d", 0.5, 0, 0], ["F", "8j", 0.1306, 0.7197, 0], ["F", "16k", 0.1027, 0.1869, 0.1353], ["F", "16k", 0.2371, 0.0772, 0.3725]], "relaxed_in": "r²SCAN", "starting_structure": "a calculated one from the Materials Project"}, "ground_state": {"method": "r²SCAN", "program": "dft", "energy_above_hull_meV_per_atom": 11, "magnetic_order": "none"}, "notes_on_the_results": {"notes": ["Of the 6.19 that the ions add to the mean permittivity, 1.18 comes from the vibration at 139 cm⁻¹ (kinetic energy 60% La and 39% F), 1.06 from that at 158 cm⁻¹ (49% La and 46% F) and 0.64 from that at 194 cm⁻¹ (82% F and 18% Zr). The polar vibrations' mean frequency, weighted by what each adds and taken over inverse squares, is 191 cm⁻¹. That leaves out those under 120 cm⁻¹, which together add only 0.10.", "The lowest optical vibration's kinetic energy is 95% F, and the highest one's 100% F.", "The structure's symmetry forbids piezoelectricity."]}, "run_times": {"this_property": ["r²SCAN DFPT Γ-point phonons, permittivity and Born charges with their ground state (28 atoms, 3×3×3 k-mesh, further k-points of its own for the field's response): 66 s on 16 vCPUs (AMD EPYC)."]}}